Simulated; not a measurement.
{"fragment": "HI", "formula": "HI", "face": "MnP-type RhSi(011)", "about": "Part of a network of reactions for the thermal atomic layer deposition of RhSi on itself. The slab was cut from the crystal at rev-vdW-DF2's lattice (a = 5.570, b = 3.107, c = 6.393 Å), and is 7.0 Å thick, with its lowest 50% of atoms held and Si outermost. In rev-vdW-DF2 it had the lowest surface energy of 38 endings of 9 low-index faces that aren't polar, each in its smallest cell, at chemical potentials midway between those of the film's equilibria with its two neighbouring solids. In rev-vdW-DF2's tests of this slab with Cl, CO and an adatom, a finer k-mesh than the energies' moved an energy of adsorption by up to 0.02 eV (1.2%), and more held layers by 0.05 eV (3.8%), where the percentages are of those energies' mean size. The film is taken to be this form of the crystal, though it may grow in another, or be amorphous.", "method": "Plane-wave PAW DFT. rev-vdW-DF2 made the structures and vibrations, from starts that learned potentials proposed, and r²SCAN+rVV10, optB88-vdW and RPBE are single points on those structures. optB88-vdW is close kin to rev-vdW-DF2, so their agreement shows little, and RPBE has no dispersion, so it binds large fragments too weakly. A star marks what is adsorbed. Each fragment is alone in its cell on a clean face, where a film that grows is crowded and rough. Energies are electronic, with no zero-point energy unless they say so. The slab is Rh48Si48, with its lowest 48 atoms held, in a cell of 1.58 nm² by 25 Å, with a dipole correction. Its k-mesh is 2×2 shifted for structures and 2×2 shifted for energies, which are extrapolated from a Gaussian smearing of 0.2 eV. Each energy had a search for lower electronic states. rev-vdW-DF2's also tested for a magnet, and the other methods have spin only where it found one. Free molecules and solids were relaxed in rev-vdW-DF2 too, in cells and meshes of their own, and each method has one cutoff for them and the slab. Atoms count as bonded within 1.22 times the sum of their covalent radii plus 0.1 Å, and hollows of different stacking aren't told apart. Wavenumbers are with the slab held still, so by the reduced mass the stretch of a bond to one of its atoms is too low, by up to about half where that atom is much the lighter.", "search": "The learned potential PET-MAD relaxed 32 starts, which were made by docking it at random sites. It then tried 16 changes to the lowest. Another learned potential relaxed 48 more starts. DFT relaxed 6 of the proposed structures.", "known_errors": ["Against 9 binding energies of H, O and small molecules on Ru, Rh and Ir, derived from measurements, the mean absolute error was 0.33 eV (29% of the mean size) in rev-vdW-DF2, 0.49 (43%) in r²SCAN+rVV10, 0.33 (29%) in optB88-vdW and 0.29 (25%) in RPBE. In rev-vdW-DF2, all of them were too strong. RPBE's error is mostly that of NH₃ and two alkanes, which it binds too weakly or not at all. In rev-vdW-DF2, 7 differences between them of over 0.2 eV (0.61 on average) were 25% off, and 100% had the right sign. So rev-vdW-DF2 missed our pass mark (0.2 eV and 25%, with differences under 50% off and 85% right in sign). Trends between faces are barely tested. No measured case had a halogen, a precursor or a large ligand, or was on Mo or a compound.", "A random 75 early fragments were searched again, about three times as hard and from another seed. In rev-vdW-DF2 that found a state over 0.1 eV lower (3% of a mean formation energy) in 6 of them, by at most 0.8 eV. The larger ones among them had had about 50 to 65 starts on PET-MAD, where later ones have 112."], "first_starts_that_became_something_else_on_PET-MAD": {"H* + I*": 23}, "adsorption_energy_eV": {"reaction": "HI(g) → HI*", "rev-vdW-DF2": -0.47, "r²SCAN+rVV10": -0.51, "optB88-vdW": -0.5, "RPBE": 0.07, "range": "0.58 eV, 150% of their mean size (0.04 eV without RPBE)", "signs": "differ, but only by RPBE's"}, "desorption": {"about": "Whole, by detailed balance with an ideal gas, assuming that every collision sticks with no barrier, on 15 sites a nm². It may react sooner. The adsorbate's atoms vibrate harmonically on a rigid slab, with imaginary modes and those under 50 cm⁻¹ raised to that, which understates the entropy of what is loosely bound.", "°C": [200, 300, 400], "rev-vdW-DF2_zero_point_change_on_adsorbing_eV": 0.03, "free_energy_of_adsorption_at_10_Pa_eV": {"rev-vdW-DF2": [0.59, 0.8, 1.01], "r²SCAN+rVV10": [0.55, 0.77, 0.98], "optB88-vdW": [0.57, 0.78, 0.99]}, "log10_rate_constant_per_s": {"rev-vdW-DF2": [10.2, 10.9, 11.4], "r²SCAN+rVV10": [9.8, 10.6, 11.1], "optB88-vdW": [9.9, 10.7, 11.2], "range": [0.4, 0.3, 0.3]}, "unbound_at_this_structure_or_too_weakly_bound_for_a_rate_in": ["RPBE"]}, "in_rev-vdW-DF2": {"bonded": "I to 1 Rh", "bonds_to_the_slab_Å": {"I1–Rh(s)": [2.92]}, "own_bonds_Å": {"I1–H2": 1.67}, "bader_charge_e": 0.05, "bader_charges_e": {"I1": 0.13, "H2": -0.09}, "work_function_eV": {"clean": 4.84, "with_it": 4.63}, "d_band_centre_of_the_bonded_atoms_when_clean_eV": -2.08, "largest_move_of_a_slab_atom_Å": 0.12, "wavenumbers_cm-1": "29 38 61 235 338 1959", "poses_and_their_eV_above_it_on_the_structures_mesh": [["I to 1 Rh", 0.0], ["I to 1 Rh", 0.08]], "structure_Å": "I1 0.00 0.00 2.23; H2 -1.13 0.38 3.39; Rh(s) -0.97 0.77 -0.42"}, "doubts": ["Some of these results are doubtful; see the notes after them."], "notes_on_the_results": {"doubts": ["In DFT 1 of its 6 starts didn't stay whole, and the lowest of those became H* + I*, so this minimum may be a high and short-lived one, whose energy is no guide to how strongly the face binds it."]}, "run_times": ["a search for a fragment's poses with the learned potential PET-MAD (98 atoms): 139 s on 16 vCPUs (AMD EPYC).", "relaxations with a learned potential, and not DFT (98 atoms): 7 s on one shared H100.", "rev-vdW-DF2 relaxation of a slab, 7 runs (96 to 98 atoms): 34 to 1,025 s each on 16 vCPUs (AMD EPYC, Intel Xeon).", "rev-vdW-DF2 single point on a slab, with a search for lower electronic states, 3 runs (96 to 98 atoms): 30 to 327 s each on 16 vCPUs (AMD EPYC, Intel Xeon).", "r²SCAN+rVV10 single point on a slab, with a search for lower electronic states, 2 runs (96 to 98 atoms): 138 to 257 s each on 16 vCPUs (AMD EPYC, Intel Xeon).", "optB88-vdW single point on a slab, with a search for lower electronic states, 2 runs (96 to 98 atoms): 26 to 40 s each on 16 vCPUs (AMD EPYC).", "RPBE single point on a slab, with a search for lower electronic states, 2 runs (96 to 98 atoms): 19 to 132 s each on 16 vCPUs (AMD EPYC, Intel Xeon).", "rev-vdW-DF2 force constants of an adsorbate by finite differences in the DFT code (98 atoms): 654 s on 16 vCPUs (Intel Xeon)."]}